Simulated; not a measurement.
{"material": "amorphous Al₃₀Mg₂₈Si₂₇Zr₁₅ oxynitride with 50% N", "nominal_atomic_percent": {"Al": 13.3, "Mg": 12.41, "N": 27.84, "O": 27.84, "Si": 11.97, "Zr": 6.65}, "how_its_cells_were_made": "The learned potential PET-MAD-S 1.6 cooled 6 melts of about 98 atoms (starting temperature 3500 to 4100 K) at 78 to 91 K/ps, with its pressure corrected to DFT's, to 45% of their starting temperature, and then to 300 K in a few ps. VASP, in r²SCAN+rVV10 without spin, then relaxed each glass's atoms and volume at 0 K. Springs kept the hot anions from pairing. So fast a quench leaves more disorder than a real glass has, and the composition may really crystallise or unmix.", "cell": "Number 1 of 6. One cell's values scatter about the glass's.", "atoms_in_the_cell": {"Al": 13, "Mg": 12, "N": 27, "O": 27, "Si": 12, "Zr": 6}, "structure": {"method": "A learned potential's quench, last relaxed in r²SCAN+rVV10 by our DFT code.", "cubic_cell_side_angstrom": 10.434, "positions_angstrom": {"Al": [[1.07, 2.65, 5.15], [0.11, 1.29, 8.17], [6.46, 9.79, 1.82], [2.96, 5.73, 0.32], [6.1, 8.26, 4.39], [9.38, 0.1, 0.42], [5.85, 2.49, 2.01], [2.12, 10.26, 6.87], [3.49, 9.07, 9.67], [6.02, 5.87, 6.24], [3.29, 7.65, 5.41], [4.47, 0.92, 8.8], [2.22, 2.7, 0.37]], "Mg": [[5.24, 0.89, 4.46], [0.89, 4.52, 2.53], [1.18, 8.45, 1.48], [7.62, 0.66, 6.2], [5.68, 3.25, 7.29], [3.19, 4.73, 5.37], [2.18, 10.43, 3.98], [9.46, 6.26, 9.74], [10.26, 3.52, 10.24], [7.65, 8.72, 9.75], [4.77, 5.39, 2.97], [8.81, 3.57, 7.24]], "N": [[1.46, 2.3, 9.18], [5.24, 8.38, 1.46], [2.72, 1.77, 1.82], [7.4, 8.65, 3.07], [7.1, 3.45, 3.03], [1.58, 1.6, 6.67], [9.9, 2.84, 2.1], [5.2, 4.68, 5.04], [5.68, 5.32, 8.09], [4.93, 5.61, 0.64], [6.14, 0.67, 8.11], [2.1, 3.73, 3.98], [5.34, 0.74, 2.38], [1.74, 4.41, 0.68], [7.56, 10.39, 0.46], [7.37, 6.88, 0.18], [10.36, 3.97, 5.79], [7.73, 4.55, 5.69], [4.91, 7.86, 9.3], [2.92, 9.51, 2.37], [4.42, 7.44, 3.89], [4.52, 7.23, 6.72], [1.84, 8.47, 9.94], [5.87, 9.74, 5.44], [3.98, 0.25, 10.37], [8.93, 9.57, 5.42], [9.24, 5.23, 3.28]], "O": [[3.98, 2.44, 8.05], [7.03, 7.2, 5.54], [7.48, 8.6, 7.88], [9.76, 6.39, 5.72], [8.96, 1.58, 7.37], [9.63, 9.1, 9.85], [0.64, 1.25, 4.07], [2.81, 6.92, 1.74], [10.23, 6.91, 0.96], [6.38, 2.24, 5.47], [4.49, 3.45, 2.67], [2.11, 6.37, 5.72], [8.47, 4.5, 0.75], [3.57, 9.99, 7.91], [3.44, 1.51, 4.37], [8.72, 0.58, 3.2], [9.52, 1.5, 9.77], [3.0, 5.99, 8.94], [6.2, 2.76, 0.29], [2.35, 4.12, 7.08], [10.34, 7.4, 8.11], [0.22, 0.23, 1.6], [9.93, 4.74, 8.59], [9.94, 8.49, 3.0], [0.66, 9.94, 7.91], [2.41, 9.22, 5.52], [7.32, 3.41, 8.54]], "Si": [[4.42, 6.51, 8.28], [8.6, 3.89, 2.32], [3.76, 0.41, 1.6], [0.54, 8.68, 9.0], [9.23, 4.99, 5.0], [3.84, 8.08, 2.4], [2.36, 2.66, 7.79], [10.13, 1.31, 2.73], [3.15, 2.66, 3.22], [8.79, 9.44, 3.75], [5.62, 7.2, 0.34], [6.6, 3.71, 4.7]], "Zr": [[0.82, 5.52, 7.05], [6.58, 4.74, 10.0], [8.75, 7.98, 6.49], [5.57, 9.11, 7.27], [7.4, 1.53, 9.41], [8.71, 7.0, 2.12]]}}, "density": {"method": "The volume that VASP's r²SCAN+rVV10 gave after the learned potential's quench.", "known_error": "It was 4% from the measured density (root mean square) in 45 oxide glasses and dense films.", "g_per_cm3": 3.42}, "thermal_conductivity": {"method": "Calculated by the harmonic theory of Allen and Feldman, in r²SCAN+rVV10 without spin, by our plane-wave PAW DFT code. That relaxed the cell's atoms again at its volume, to 0.003 eV/Å, and found its force constants by perturbation theory, at 500 eV and Γ. They were interpolated to 4×4×4 wavevectors, with the long-ranged forces of the Born charges. A mode's diffusivity sums its couplings to the others by the heat flux, and we gave that sum's delta function a Gaussian's standard deviation of 1.5 meV, which is four spacings of the lower half of the modes. The modes have Bose–Einstein statistics, and the structure is frozen at every temperature. Anharmonicity, the long free paths of sound waves, any electrons' heat and a film's interfaces are left out.", "known_error": "It usually reads low, and it failed its check on films. For about 55 bulk oxide glasses at room temperature, it gave a median 0.8 of the measured value, and 0.65 to 1.1 for eight in ten. About a quarter of those were measured as diffusivities, which we multiplied by our own heat capacities. For 19 oxide and nitride films the median was 0.8 too, but that range was 0.5 to 1.6, and it predicted the changes between one laboratory's films no better than assuming none. In–Zn and In–Ga–Zn oxides read 0.45 to 0.75, and no oxide of Hf or Zr could be checked. Other temperatures are nearly unchecked, and the cold values can be much lower still, as Si₃N₄'s was at 100 K.", "cautions": ["Some of these results are doubtful; see the notes after them."], "at_300_k_w_per_m_k": 1.14, "along_x_y_and_z_at_300_k_w_per_m_k": [1.06, 1.2, 1.16], "by_temperature_w_per_m_k": {"100 K": 0.483, "150 K": 0.734, "200 K": 0.916, "250 K": 1.05, "300 K": 1.14, "400 K": 1.26, "500 K": 1.33, "600 K": 1.38}, "notes_on_the_results": {"cautions": ["In this cell, halving or doubling the Gaussian changes the value at 100 K by 10%."]}}, "dielectric_response": {"method": "Perturbation theory in r²SCAN+rVV10 by our DFT code, on a shifted 2×2×2 mesh, with the ions' part from the harmonic modes at Γ. One soft mode can dominate that part in a cell.", "known_error": "These weren't themselves checked against measurements. In 356 oxide cells both constants were a median 2% above those of a method in VASP, whose static constant erred by about 25% against measured oxides. That one was 1.6 to 1.8 times too high for five of nine films with much La or Zr, and only 0.4 to 0.6 of the four highest measured constants, those of Nb₂O₅, SrTa₂O₆, LaLuO₃ and a bismuth borate.", "electronic_dielectric_constant": 3.82, "static_dielectric_constant": 11.4, "mean_born_charges_e": {"Al": 2.69, "Mg": 2.09, "N": -2.43, "O": -2.11, "Si": 3.02, "Zr": 4.35}}, "run_times": ["r²SCAN+rVV10 relaxation, perturbation theory with a field and Allen–Feldman sums in our DFT code (97 atoms): 354 s on 16 vCPUs (AMD EPYC)."]}